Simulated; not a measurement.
{"formula": "Hf6Zn7", "space_group": "R-3m", "property": "magnetic ground state among collinear orders", "method": {"name": "r²SCAN", "program": "dft", "known_error": "On metals with no moment on V to Ni or in an f shell in our tests, it told rightly whether a magnet has a net moment or is an antiferromagnet in 4 of 7, gave moments to 7 of 18 that have no magnetic order, and made weak magnets' moments several times too large. Its competing phases and elements may have used any of our builds. Put on one zero, their energies agreed within 0.13 meV per atom in nine of ten, but about one magnetic run in fifty ended in another state."}, "notes": ["The moments are spins alone, and a site's is that within a sphere whose radius is about 0.4 of its atom's shortest bond.", "A label such as Hf2 counts that element's sites, in the structure's order.", "The values with spin–orbit coupling rest on a further run, with no atom moved and the spins started along c. All the others leave it out.", "r²SCAN can give a metal moments that are too large, or that the real one lacks, and can choose the wrong order."], "caution": "Some of these results are doubtful; see the notes after them.", "structure": {"cell": {"a": 5.201, "c": 28.771}, "sites": [["Hf", "6c", 0, 0, 0.1658], ["Hf", "6c", 0, 0, 0.3492], ["Hf", "6c", 0, 0, 0.4528], ["Zn", "3a", 0, 0, 0], ["Zn", "18h", 0.1645, 0.8355, 0.7404]], "relaxed_in": "r²SCAN", "starting_structure": "a calculated one from the Open Quantum Materials Database"}, "values": {"magnetic_order": "antiferromagnetic", "kind_of_order_is_decided_in_this_method": true, "net_moment_μB_per_formula_unit": 0.0, "site_moments_μB": {"Hf2": [0.63, -0.63], "Hf3": [0.17, -0.17]}, "with_spin_orbit": {"sizes_of_spin_moments_μB": {"Hf": {"from": 0.01, "to": 0.62}}}, "without_it_on_the_same_k_points": {"sizes_of_spin_moments_μB": {"Hf": {"from": 0.01, "to": 0.63}}}, "list_of_orders": [{"order": "the ground state's order (spins opposed in all of the Hf3–Hf3 pairs at 2.75 Å and none of the Hf2–Hf2 pairs at 3.13 Å)", "energy_meV_per_magnetic_atom": -14.9}, {"order": "parallel spins", "energy_meV_per_magnetic_atom": 0}, {"order": "spins opposed in all of the Hf3–Hf3 pairs at 2.75 Å and 1/3 of the Hf2–Hf2 pairs at 3.13 Å", "energy_meV_per_magnetic_atom": 36}]}, "ground_state": {"method": "r²SCAN", "program": "dft", "energy_above_hull_meV_per_atom": 0}, "notes_on_the_results": {"notes": ["By their coarse meshes of k-points, the list's energies can be several meV off.", "Spins are parallel out to 8.00 Å, and opposed in all of the Hf2–Hf2 pairs at 8.68 Å and in none at 9.01 Å. That leaves out the Hf atoms with smaller moments. The spins form (001) layers 0.9 to 8.7 Å apart, two up and two down.", "This is the lowest state found from nine collinear starts. The list's distances and energies, per magnetic atom, are from rougher runs with fewer k-points, on the structure relaxed from parallel spins. With the two compared states relaxed and with the full k-points, this state lies 16.5 meV per magnetic atom below parallel spins. The list leaves out further states, from +46 up. The atoms that count as magnetic here are 1/3 of the Hf."]}}